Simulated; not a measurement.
{"formula": "Cd(HF)(AsF6)2", "space_group": "P2_1/c", "property": "orbital make-up of the electronic states", "method": {"name": "r²SCAN, with Löwdin's projections of the states", "program": "our DFT code", "known_error": "In our tests on 61 crystals, our DFT code and VASP agreed within 0.05 eV on a centre and 1 point on a share nine times in ten, but another choice of orbitals often changes a share by 10 to 60% of itself, and typically moves a centre by 0.1 eV, or by 0.3 for an early metal's d and 0.7 for a metal's p."}, "notes": ["Our DFT code projects the states on free atoms' orbitals, made orthogonal by Löwdin's method, and our own script averages over energy, so counts and shares are approximate.", "A shell's centre is the mean energy of the middle 80% of its filled states, over all its element's atoms, and its marks are the means around their 10% and 90% points. Its count includes its share of the bonds, so a formally empty shell has one too.", "What a shell has below the lowest energy that is counted, as in the 2s bands of N, O and F, is left out, so its count can be short.", "In our tests against measurement (in arXiv:1505.05245 and arXiv:2007.11150), r²SCAN put the d states of Zn and Cd 1.6 to 3.2 eV too high.", "Energies are from the valence-band top, and states are counted down to −12 eV, or −17 for Cd 4d and As 4s. A shell may have gaps between its marks, so its centre is a mean and needn't be a level. Weight in a distant band can pull a mark far out, and the centre too.", "The shares of the highest filled and the lowest empty state are means over any states that are degenerate with them. Those within 0.3 eV can differ, since a flatter band nearby can outweigh that state.", "The remaining notes are on the crystal's structure and ground state.", "The gap of a halide in r²SCAN is typically 25 to 35% too narrow, by our tests."], "caution": "Some of these results are doubtful; see the notes after them.", "values": {"filled_shells": {"Cd 4d": {"electrons_per_atom": 10.0, "centre_eV": -4.58, "lower_mark_eV": -5.6, "upper_mark_eV": -2.6}, "As 4s": {"electrons_per_atom": 0.6, "centre_eV": -8.54, "lower_mark_eV": -8.7, "upper_mark_eV": -8.0}, "As 4p": {"electrons_per_atom": 0.9, "centre_eV": -4.62, "lower_mark_eV": -5.7, "upper_mark_eV": -3.2}, "H 1s": {"electrons_per_atom": 0.2, "centre_eV": -5.17, "lower_mark_eV": -5.7, "upper_mark_eV": -3.6}, "F 2p": {"electrons_per_atom": 5.6, "centre_eV": -1.82, "lower_mark_eV": -5.0, "upper_mark_eV": -0.3}}, "shares_within_0.3_eV_of_the_valence_band_top_percent": {"F 2p": 99, "Cd 4d": 1}, "shares_within_0.3_eV_of_the_conduction_band_bottom_percent": {"As 4s": 26, "F 2p": 23, "H 1s": 2, "As 4p": 1, "the rest": 48}, "shares_of_the_highest_filled_state_percent": {"F 2p": 98, "Cd 4d": 1}, "shares_of_the_lowest_empty_state_percent": {"As 4s": 26, "F 2p": 22, "H 1s": 2, "the rest": 49}}, "structure": {"cell": {"a": 9.411, "b": 9.345, "c": 10.562, "beta": 104.02}, "sites": [["Cd", "4e", 0.2571, 0.1718, 0.0111], ["As", "4e", 0.0036, 0.6252, 0.2986], ["As", "4e", 0.4919, 0.6667, 0.6766], ["H", "4e", 0.1876, 0.036, 0.5941], ["F", "4e", 0.0476, 0.2249, 0.0756], ["F", "4e", 0.0487, 0.5252, 0.176], ["F", "4e", 0.1054, 0.2588, 0.8166], ["F", "4e", 0.1063, 0.5118, 0.4203], ["F", "4e", 0.1485, 0.0214, 0.2054], ["F", "4e", 0.1502, 0.7341, 0.3126], ["F", "4e", 0.2402, 0.0773, 0.5381], ["F", "4e", 0.3452, 0.723, 0.1569], ["F", "4e", 0.3497, 0.0654, 0.8178], ["F", "4e", 0.3896, 0.5407, 0.5676], ["F", "4e", 0.3954, 0.2069, 0.2201], ["F", "4e", 0.4582, 0.5799, 0.807], ["F", "4e", 0.4621, 0.253, 0.9587]], "relaxed_in": "r²SCAN", "starting_structure": "a measured one from the Crystallography Open Database"}, "ground_state": {"method": "r²SCAN", "program": "our DFT code", "energy_above_hull_meV_per_atom": 0, "magnetic_order": "none"}, "notes_on_the_results": {"notes": ["The rest of the states lies in shells that aren't named, such as most elements' outer s, or in no orbital, as between the atoms. At the conduction-band bottom it is so large that the named shells are a poor description. Most metals' empty p shells aren't projected on, so their neighbours' counts and shares take in part of that weight."]}, "run_times": {"this_property": ["Our DFT code, r²SCAN single point with density of states (68 atoms, 3×3×3 k-mesh, 6×6×6 k-mesh for the density of states): 3.6 min on 16 vCPUs (AMD EPYC)."]}}